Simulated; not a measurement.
{"formula": "ZnGeO3", "space_group": "R-3", "property": "large polarons", "method": {"name": "r²SCAN, by Fröhlich's model and Feynman's solution of it, from the band masses, the Born charges and the vibrations at Γ", "program": "dft", "known_error": "In our tests on six simple semiconductors and halides, the electrons' coupling lay within 20% of the value that follows from measurements in five (listed by Devreese, arXiv:cond-mat/0004497) and was half of it in CuCl (whose measured phonon we took from memory), and holes, edges of d or f bands and compounds of Pb, Bi or Po weren't tested."}, "notes": ["Masses are in electron masses, at the polar phonons' energy from each band edge, and α is the Fröhlich coupling. The model leaves out short-range forces, which can trap a carrier whatever its α.", "Here k is in the reciprocal vectors of the cell that is given.", "The remaining notes are on the crystal's structure and ground state.", "The gap in r²SCAN is typically 20 to 30% too narrow, by our tests."], "caution": "The crystal's structure or ground state is in some doubt; see the notes after the results.", "structure": {"cell": {"a": 4.966, "c": 13.853}, "sites": [["Zn", "6c", 0, 0, 0.1326], ["Ge", "6c", 0, 0, 0.3437], ["O", "18f", 0.015, 0.3766, 0.9237]], "relaxed_in": "r²SCAN", "starting_structure": "a calculated one from the Materials Project"}, "values": {"electron_frohlich_coupling": 1.28, "electron_polaron_binding_meV": 93, "electron_polaron_mass_m_e": 0.34, "hole_frohlich_coupling": 4.22, "hole_polaron_binding_meV": 324, "hole_polaron_mass_m_e": null, "mean_longitudinal_polar_phonon_meV": 71}, "ground_state": {"method": "r²SCAN", "program": "dft", "energy_above_hull_meV_per_atom": 16, "magnetic_order": "none"}, "notes_on_the_results": {"notes": ["ε∞ is 4.01 and ε₀ is 14.1, and 1/ε∞ − 1/ε₀, as a mean over directions, is 0.177. The longitudinal polar modes that screen most lie between 30 and 88 meV.", "Electrons, at Γ: the conductivity mass is 0.27, and α uses ⟨√m⟩² = 0.26. Summed over the polar modes, α is 1.28, and with a mean phonon of 71 meV the length √(ħ/2mω) is 14.3 Å. The polaron is bound by 92.5 meV, and its mass is 0.34.", "Holes, at a point near k = (0.3, −0.13, 0.26): the conductivity mass is 3.4, and α uses ⟨√m⟩² = 3.0. Summed over the polar modes, α is 4.22, and with a mean phonon of 72 meV the length √(ħ/2mω) is 4.2 Å. The polaron is bound by 324 meV, and its mass is 11. With the band's anisotropy, the coupling adds to the polaron's mass, to first order, as α = 5.01 would in a round band. By direction and band, the masses run from about 1.5 to 9.0 or more, so one mass stands for them only roughly. So heavy a carrier, with so short a length, may really be a small polaron, which this model doesn't describe. The band is no ellipsoid, and by a rough estimate its warping could change the polaron's mass by over a fifth. So the polaron's mass counts as no value.", "Each band within 0.12 eV of an edge is calculated out to 0.4 Å⁻¹ from it, and interpolated smoothly between the calculated directions. The conductivity mass is from the carriers' mean squared speed in those bands, by Boltzmann's weights. Their kT is set to two fifths of the phonons' energy, so that a parabolic band's current would be carried at that energy.", "For the coupling and the range of masses, a band is taken as a parabola in each direction, which understates α and the polaron's mass where it flattens further out. Where it doesn't reach the phonons' energy, the parabola is fitted where it comes nearest to that, and is rough. In the coupling, a split-off band counts by its Boltzmann factor at 300 K, or is left out if it's over 0.04 eV away and flat in some direction. A polaron's mass is the conductivity mass times the factor that Feynman's whole solution gives for the ellipsoid that best fits its band.", "The remaining notes are on the crystal's structure and ground state.", "Learned potentials relaxed some other structures of this formula and put them higher, and DFT didn't calculate them, so one may still be lower."]}, "run_times": {"this_property": ["r²SCAN DFPT Γ-point phonons, permittivity and Born charges with their ground state (10 atoms, 98 k-points, 128-point k-mesh for the field's response in a reduced basis): 3.3 min on 16 vCPUs (Intel Xeon).", "r²SCAN single point with band energies, 2 runs (10 atoms, 98 k-points): 6 s (bands at 1 k-point) and 10 s (bands at 77 k-points) on 4 vCPUs (Intel Xeon).", "r²SCAN single point with band energies (10 atoms, 98 k-points, bands at 393 k-points): 21 s on 16 vCPUs (Intel Xeon).", "Together these used 60 vCPU-minutes."]}}